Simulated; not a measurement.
{"formula": "C15H19ClO3", "space_group": "P-1", "property": "Bader charges", "method": {"name": "r²SCAN+rVV10, with Bader's analysis of the density", "program": "our DFT code", "known_error": "In our tests on over 100 crystals, our DFT code's and VASP's mean charges of an element differed by 0.01 e in the median, and by about 0.3 e at most, in perchlorates, where our DFT code's match a calculation with all the electrons."}, "notes": ["Sites are numbered by element in the order of the structure's list, and are given only where an element's atoms differ by 0.05 e or more.", "A Bader charge is not an oxidation state: in a salt it's usually smaller, and in an alloy it also counts how the atoms share the space.", "Our own script averages the atoms' charges, and gives any maximum of the density on a bond between two like atoms of a non-metal or metalloid to those atoms.", "The remaining notes are on the crystal's structure and ground state.", "In a crystal of molecules, the gap in r²SCAN+rVV10 was typically 35 to 45% narrower than by G₀W₀ in our tests."], "values": {"mean_charges_e": {"C": 0.2, "H": 0.04, "O": -1.19, "Cl": -0.23}, "charges_of_unlike_sites_e": {"C1": 0.03, "C2": 0.02, "C3": -0.03, "C4": -0.01, "C5": 0.02, "C6": -0.02, "C7": -0.03, "C8": -0.03, "C9": 0.43, "C10": -0.03, "C11": 1.03, "C12": -0.03, "C13": -0.02, "C14": 1.65, "C15": 0.03, "H1": 0.01, "H2": 0.02, "H3": 0.08, "H4": 0.09, "H5": 0.02, "H6": 0.02, "H7": 0.09, "H8": 0.02, "H9": 0.02, "H10": 0.04, "H11": 0.02, "H12": 0.03, "H13": 0.06, "H14": 0.09, "H15": 0.03, "H16": 0.02, "H17": 0.03, "H18": 0.04, "H19": 0.03, "O1": -1.14, "O2": -1.18, "O3": -1.24}, "mean_basin_volumes_Å3": {"C": 9.1, "H": 6.7, "O": 16.3, "Cl": 30.1}}, "structure": {"cell": {"a": 8.392, "b": 9.09, "c": 10.428, "alpha": 71.42, "beta": 75.01, "gamma": 73.03}, "sites": [["C", "2i", 0.0122, 0.2132, 0.2745], ["C", "2i", 0.0184, 0.2589, 0.1329], ["C", "2i", 0.1136, 0.6248, 0.92], ["C", "2i", 0.1048, 0.0979, 0.834], ["C", "2i", 0.122, 0.7173, 0.6376], ["C", "2i", 0.1963, 0.2583, 0.5974], ["C", "2i", 0.25, 0.5511, 0.8343], ["C", "2i", 0.252, 0.5988, 0.6927], ["C", "2i", 0.2558, 0.1351, 0.7235], ["C", "2i", 0.3487, 0.5551, 0.2732], ["C", "2i", 0.382, 0.4217, 0.9014], ["C", "2i", 0.3737, -0.0154, 0.6903], ["C", "2i", 0.3679, 0.8085, 0.0889], ["C", "2i", 0.4752, 0.266, 0.7219], ["C", "2i", 0.466, 0.6665, 0.1861], ["H", "2i", 0.0224, 0.2068, 0.8584], ["H", "2i", 0.0322, 0.0434, 0.7969], ["H", "2i", 0.1123, 0.586, 1.0297], ["H", "2i", 0.1256, 0.2045, 0.0663], ["H", "2i", 0.1094, 0.2141, 0.5651], ["H", "2i", 0.1284, 0.3713, 0.6218], ["H", "2i", 0.1279, 0.7566, 0.5274], ["H", "2i", 0.1454, 0.015, 0.9275], ["H", "2i", 0.2362, 0.623, 0.327], ["H", "2i", 0.301, 0.2781, 0.5122], ["H", "2i", 0.2636, 0.8767, 0.1488], ["H", "2i", 0.3045, 0.9275, 0.652], ["H", "2i", 0.3107, 0.505, 0.2068], ["H", "2i", 0.3547, 0.5474, 0.6213], ["H", "2i", 0.3172, 0.7642, 0.0258], ["H", "2i", 0.4094, 0.4574, 0.3501], ["H", "2i", 0.4189, 0.9002, 0.7817], ["H", "2i", 0.4821, 0.012, 0.6113], ["H", "2i", 0.4496, 0.8862, 0.0204], ["O", "2i", 0.3414, 0.2049, 0.7906], ["O", "2i", 0.3702, 0.3855, 0.0259], ["O", "2i", 0.4552, 0.735, 0.3953], ["Cl", "2i", 0.1738, 0.0627, 0.3418]], "relaxed_in": "r²SCAN+rVV10", "starting_structure": "a measured one from the Crystallography Open Database"}, "ground_state": {"method": "r²SCAN+rVV10", "program": "our DFT code", "energy_above_hull_meV_per_atom": 155, "magnetic_order": "none"}, "notes_on_the_results": {"notes": ["The basins leave out 3% of the cell, where the density is under 0.001 electrons per bohr³.", "The remaining notes are on the crystal's structure and ground state.", "Its volume ends 10% smaller than in the measured structure from which it began. The calculation leaves out thermal and zero-point expansion."]}, "run_times": {"this_property": ["Our DFT code, r²SCAN+rVV10 single point with Bader charges (76 atoms, 60 k-points): 59 s on 16 vCPUs (Intel Xeon)."]}}